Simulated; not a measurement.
{"formula": "TlSnBr5", "space_group": "C2/c", "property": "Bader charges", "method": {"name": "r²SCAN+rVV10, with Bader's analysis of the density", "program": "our DFT code", "known_error": "In our tests on over 100 crystals, our DFT code's and VASP's mean charges of an element differed by 0.01 e in the median, and by about 0.3 e at most, in perchlorates, where our DFT code's match a calculation with all the electrons."}, "notes": ["A Bader charge is not an oxidation state: in a salt it's usually smaller, and in an alloy it also counts how the atoms share the space.", "Our own script averages the atoms' charges, and gives any maximum of the density on a bond between two like atoms of a non-metal or metalloid to those atoms.", "The values leave out spin–orbit coupling.", "The remaining notes are on the crystal's structure and ground state.", "Without spin–orbit coupling, the gap in r²SCAN+rVV10 of a halide of Tl or Pb is typically about 10% too narrow."], "structure": {"cell": {"a": 8.45, "b": 11.497, "c": 9.828, "beta": 103.18}, "sites": [["Tl", "4e", 0, 0.4002, 0.25], ["Sn", "4a", 0, 0, 0], ["Br", "4e", 0, 0.1061, 0.25], ["Br", "8f", 0.1185, 0.1905, 0.614], ["Br", "8f", 0.2087, 0.4182, 0.9829]], "relaxed_in": "r²SCAN+rVV10", "starting_structure": "a calculated one from the Alexandria database"}, "values": {"mean_charges_e": {"Tl": 0.73, "Sn": 1.78, "Br": -0.5}, "mean_basin_volumes_Å3": {"Tl": 32.9, "Sn": 14.9, "Br": 36.7}}, "ground_state": {"method": "r²SCAN+rVV10", "program": "our DFT code", "energy_above_hull_meV_per_atom": 58, "magnetic_order": "none"}, "run_times": {"this_property": ["Our DFT code, r²SCAN+rVV10 single point with Bader charges (14 atoms, 96 k-points): 18 s on 16 vCPUs (Intel Xeon)."]}}